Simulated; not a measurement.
{"formula": "Cs3Bi2Br9", "space_group": "P-3m1", "property": "an insulator's quasiparticle gap, as photoemission measures it", "method": {"name": "G₀W₀, starting from the crystal as relaxed in r²SCAN+rVV10", "program": "dft", "settings": {"start": "r²SCAN"}, "as_run": ["G₀W₀ from r²SCAN, by the DFT code, on the structure that r²SCAN+rVV10 relaxed in the DFT code, with the screening's full dependence on frequency and without spin–orbit coupling or phonons."], "by_quantity": ["band gap, least direct gap: G₀W₀ from r²SCAN"], "in_general": "One step of many-body perturbation theory corrects a starting functional's band edges for screened exchange and correlation. Excitons, phonons and spin–orbit coupling, which usually lower absorption edges, are left out. Started from r²SCAN it averaged 0.1 eV above 24 simple solids' measured gaps, and started from HSE06 0.3, scattering by 0.2. From r²SCAN, shallow filled d levels left gaps too narrow, by 1.4 eV in CuCl and 0.5 in ZnO, probably partly because our basis is incomplete. The DFT code calculates the quasiparticle levels. Our own scripts extrapolate them in plane waves and k-points, interpolate the corrections onto the crystal's denser bands, and for heavy atoms may estimate spin–orbit coupling from its effect in r²SCAN."}, "notes": ["G₀W₀ from r²SCAN, by the DFT code, on the structure that r²SCAN+rVV10 relaxed in the DFT code, with the screening's full dependence on frequency and without spin–orbit coupling or phonons."], "caution": "Some of these results are doubtful; see the notes after them.", "structure": {"cell": {"a": 7.896, "c": 9.798}, "sites": [["Cs", "1a", 0, 0, 0], ["Cs", "2d", "1/3", "2/3", 0.336], ["Bi", "2d", "1/3", "2/3", 0.8068], ["Br", "3e", 0.5, 0, 0], ["Br", "6i", 0.1638, 0.8362, 0.6593]], "relaxed_in": "r²SCAN+rVV10", "starting_structure": "a measured one from the Crystallography Open Database"}, "values": {"band_gap_by_G₀W₀_from_r²SCAN_in_eV": 4.09, "least_direct_gap_by_G₀W₀_from_r²SCAN_in_eV": 4.12, "excess_of_the_least_direct_gap_over_the_band_gap_by_G₀W₀_from_r²SCAN_in_eV": 0.03}, "notes_on_the_results": {"notes": ["Band gap by G₀W₀: 4.09 eV, indirect, from a point near k = (0.15, 0.04, 0) to Γ. At their nearest, the two edges' k-points lie 0.16 Å⁻¹ apart. The least direct gap is 4.12 eV, at Γ. Here k is in the reciprocal axes of the conventional cell.", "In r²SCAN without rVV10, G₀W₀'s two edge states lie 2.78 eV apart. With bare exact exchange in place of r²SCAN's exchange and correlation they would lie 8.1 eV apart, so screening takes back 4.0 eV. The quasiparticles' weights Z are 0.79 at the top and 0.81 at the bottom.", "Convergence: 18 k-points, with the screening and the empty bands cut off at 100 eV, give an unconverged 3.89 eV. Extrapolating the mesh, from 8 and 18 points, changes that by −0.02 eV. Extrapolating the basis, by runs with harder PAW files and cutoffs of up to 260 eV on a coarser mesh, and by a remainder that is fitted to higher cutoffs in small cells, changes it by +0.21 eV. An edge lies between the mesh's points, where the correction is interpolated. The numerical error is about ±0.06 eV, mostly from the basis.", "Spin–orbit coupling narrows r²SCAN's gap by 0.86 eV. Its effect varies with k, and applied point by point it would leave G₀W₀ with about 3.25 eV."], "on_the_method": {"caveats": ["An edge lies between the mesh's points, where the correction is interpolated. The numerical error is about ±0.06 eV, mostly from the basis."], "uncertainty_of_the_calculation": {"band gap": "0.06 eV"}}}, "run_times": {"this_calculation": ["G₀W₀@r²SCAN quasiparticle energies with their ground state, 3 runs (14 atoms): from 28 s (2×2×2 k-mesh, 1,261 bands, 100 eV screening cutoff) to 61 s (18 k-points, 1,261 bands, 100 eV screening cutoff) on 16 vCPUs (AMD EPYC), summing to 2.3 min.", "G₀W₀@r²SCAN quasiparticle energies with their ground state, 2 runs (14 atoms, 1 k-point): 21 s (1,261 bands, 100 eV screening cutoff) and 61 s (1,406 bands, 105 eV screening cutoff) on 4 vCPUs (AMD EPYC).", "G₀W₀@r²SCAN quasiparticle energies with their ground state (14 atoms, 1 k-point, 5,150 bands, 260 eV screening cutoff): 90 s on 60 vCPUs (Intel Xeon).", "r²SCAN+rVV10 single point with band energies, 2 runs (14 atoms, 18 k-points): 6 s (bands at 4 k-points) and 8 s (bands at 2 k-points) on 4 vCPUs (AMD EPYC).", "r²SCAN single point, 2 runs (14 atoms): 8 s (18 k-points) and 23 s (100 k-points) on 4 vCPUs (AMD EPYC).", "r²SCAN single point with band energies (14 atoms, 18 k-points, bands at 45 k-points): 11 s on 16 vCPUs (AMD EPYC).", "r²SCAN single point with band energies, 2 runs (14 atoms, 18 k-points): 5 s (bands at 2 k-points) and 18 s (bands at 15 k-points) on 4 vCPUs (AMD EPYC).", "r²SCAN+SOC single point with band energies (14 atoms, 18 k-points, with a search for the band edges over many further k-points): 15 s on 16 vCPUs (Intel Xeon).", "Together these used 2.4 vCPU-hours."]}}